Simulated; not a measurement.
{"material": "amorphous Ni₇₀B₃₀", "nominal_atomic_percent": {"B": 30.0, "Ni": 70.0}, "how_its_cells_were_made": "The learned potential PET-MAD-S 1.6 cooled 6 melts of about 100 atoms (starting temperature 2300 to 2500 K) at 62 to 69 K/ps, with its pressure corrected to DFT's, to 45% of their starting temperature, and then to 300 K in a few ps. VASP, in r²SCAN at one k-point, without spin, then relaxed each glass's atoms and volume at 0 K. So fast a quench leaves more disorder than a real glass has, and the composition may really crystallise or unmix.", "cell": "Number 1 of 6. One cell's values scatter about the glass's.", "atoms_in_the_cell": {"B": 30, "Ni": 70}, "structure": {"method": "A learned potential's quench, relaxed in r²SCAN by VASP.", "cubic_cell_side_angstrom": 9.703, "positions_angstrom": {"B": [[4.15, 0.76, 8.28], [2.66, 5.92, 0.82], [8.18, 6.23, 4.62], [9.14, 4.29, 1.82], [1.47, 7.42, 3.15], [3.22, 2.89, 3.45], [6.76, 9.62, 0.03], [3.47, 7.94, 7.07], [0.53, 8.43, 4.22], [9.49, 8.73, 7.24], [0.54, 0.63, 1.81], [2.2, 2.65, 0.34], [3.8, 0.05, 4.49], [7.45, 0.73, 2.93], [6.31, 7.1, 1.92], [7.78, 3.25, 5.42], [4.06, 4.38, 6.71], [4.26, 5.29, 0.06], [9.51, 7.21, 0.66], [3.5, 9.01, 1.6], [5.25, 5.74, 5.7], [6.37, 2.04, 5.87], [9.43, 4.9, 8.33], [4.38, 6.51, 4.31], [1.53, 1.65, 6.45], [6.89, 6.87, 8.38], [5.24, 4.0, 1.06], [0.75, 4.38, 5.39], [8.13, 1.13, 9.02], [6.79, 8.71, 5.73]], "Ni": [[8.97, 4.27, 3.81], [7.1, 4.13, 1.95], [0.3, 8.82, 9.25], [4.12, 2.29, 0.26], [5.99, 0.14, 4.24], [5.03, 3.16, 2.79], [8.07, 6.29, 2.56], [2.9, 6.16, 3.0], [2.22, 1.53, 4.51], [5.6, 3.73, 8.87], [4.55, 1.99, 4.91], [7.91, 0.71, 5.68], [0.01, 2.44, 5.31], [6.28, 9.05, 2.01], [4.39, 7.32, 0.93], [6.03, 3.96, 6.36], [6.42, 1.79, 1.39], [2.88, 8.97, 8.69], [8.35, 0.28, 1.19], [4.05, 0.99, 2.66], [1.21, 5.4, 7.03], [5.2, 5.61, 2.58], [0.29, 1.67, 0.1], [0.48, 3.23, 7.64], [9.54, 8.27, 2.3], [4.13, 4.47, 4.56], [4.4, 2.44, 7.23], [7.8, 2.55, 7.3], [3.15, 4.14, 1.51], [5.29, 8.2, 8.25], [9.35, 0.58, 3.65], [0.78, 9.64, 5.72], [0.75, 5.82, 2.0], [6.55, 7.4, 4.0], [2.3, 1.69, 8.27], [6.88, 6.72, 6.36], [8.69, 8.03, 5.47], [6.71, 4.93, 4.36], [8.68, 4.88, 6.13], [9.57, 0.95, 7.6], [7.57, 7.77, 0.38], [5.12, 5.81, 7.77], [1.99, 7.79, 1.14], [0.51, 6.31, 4.56], [3.26, 6.15, 6.12], [8.57, 5.5, 0.35], [8.89, 6.91, 7.9], [1.57, 2.34, 2.25], [7.44, 4.95, 8.08], [7.59, 9.05, 7.84], [2.3, 0.61, 0.77], [4.32, 8.23, 3.23], [6.97, 2.39, 3.89], [8.06, 3.12, 9.62], [1.94, 9.42, 2.99], [1.76, 4.18, 3.76], [2.49, 8.04, 4.87], [2.41, 3.43, 6.07], [4.78, 0.04, 0.32], [4.84, 8.0, 5.65], [0.79, 3.99, 0.32], [3.15, 0.22, 6.43], [3.17, 6.65, 8.63], [8.82, 2.39, 2.21], [5.58, 0.39, 6.62], [1.46, 7.72, 7.14], [6.18, 5.81, 0.33], [3.02, 4.18, 8.56], [1.04, 6.23, 9.25], [6.18, 1.43, 8.64]]}}, "density": {"method": "The volume that VASP's r²SCAN gave after the learned potential's quench.", "known_error": "Against 31 measured amorphous metals it was 3% high on average, and its root-mean-square error in a change was 9%.", "g_per_cm3": 8.06}, "resistivity": {"method": "Calculated by the Kubo–Greenwood formula, in r²SCAN without spin, by our plane-wave PAW DFT code, at 500 eV on a shifted 3×3×3 mesh. The formula's delta function is broadened to a half-width of 0.1 eV at 1/e of its height. The conductivity is averaged over the axes. The structure is VASP's relaxed one, with no thermal motion, so the temperature enters only by the Fermi function. Spin–orbit coupling, localisation beyond the cell, and a real sample's impurities, voids and surfaces are left out.", "known_error": "It narrowly missed our bar on 93 measured amorphous metals with under 40% of Mn, Fe and Co. It was about 10% low on average, and the root-mean-square error of the logarithm was 26% (32% among films), against 53% for one constant. By a split made afterwards, the 71 that are based on transition metals give 21% against 28%, with 83% of clearly different pairs in the right order, where our bar is 85%. All ten that measure over 300 µΩ cm came out at 0.4 to 0.7 of that. Only one of the 93 held nitrogen, and none was a boride or phosphide of an early transition metal.", "at_300_k_microohm_cm": 123.0, "at_other_broadenings_microohm_cm": {"0.05 eV": 129.0, "0.2 eV": 119.0, "0.4 eV": 126.0}, "notes_on_the_results": {"cautions": ["Among the checked alloys that were calculated at 100 to 200 µΩ cm, one constant did as well as this method (22%), so a small difference from another such alloy may not be real."]}}, "density_of_states": {"method": "Our sums over the same levels, in r²SCAN without spin, by our plane-wave PAW DFT code, each broadened by exp(−x²/s²) with s = 0.15 eV, and counting both spins.", "known_error": "It wasn't checked against measurements. A measured Sommerfeld coefficient is larger than the bare one, by the electrons' coupling to vibrations and spins.", "at_the_fermi_level_per_ev_and_atom": 0.57}, "run_times": ["r²SCAN ground state and Kubo–Greenwood sums in our DFT code (100 atoms): 124 s on 16 vCPUs (AMD EPYC)."]}